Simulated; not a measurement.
{"formula": "NaV2O5", "space_group": "Pmmn", "property": "orbital make-up of the electronic states", "method": {"name": "r²SCAN+U (U = 1 eV on V), with Löwdin's projections of the states", "program": "our DFT code", "known_error": "In our tests on eleven compounds of Cr to Ni, VASP's U, which acts on other orbitals than our DFT code's, gave the d states 1 to 9 points more of the valence edge, in one made the lowest empty state another band's, and moved the d states' centre up by up to 0.4 eV and the anion's p down by up to 0.6 in the five where those were compared, while another choice of orbitals often changes a share by 10 to 60% of itself."}, "notes": ["Our DFT code projects the states on free atoms' orbitals, made orthogonal by Löwdin's method, and our own script averages over energy, so counts and shares are approximate.", "A shell's centre is the mean energy of the middle 80% of its filled states, over all its element's atoms, and its marks are the means around their 10% and 90% points. Its count includes its share of the bonds, so a formally empty shell has one too.", "What a shell has below the lowest energy that is counted, as in the 2s bands of N, O and F, is left out, so its count can be short.", "Energies are from the valence-band top, and states are counted down to −12 eV. A shell may have gaps between its marks, so its centre is a mean and needn't be a level. Weight in a distant band can pull a mark far out, and the centre too.", "The U lowers the filled states of the shell that it acts on and raises the empty ones, so these figures depend on its size.", "The shares of the highest filled and the lowest empty state are means over any states that are degenerate with them. Those within 0.3 eV can differ, since a flatter band nearby can outweigh that state.", "The rest of the states lies in shells that aren't named, such as most elements' outer s, or in no orbital, as between the atoms. Most metals' empty p shells aren't projected on, so their neighbours' counts and shares take in part of that weight.", "The remaining notes are on the crystal's structure and ground state.", "r²SCAN+U can choose the wrong magnetic order, or give one to a crystal that really has none.", "A U can give moments to a compound with one d electron that really has none, as it does the metal SrVO₃, and VO₂, whose ions really pair."], "structure": {"origin_choice": 2, "cell": {"a": 3.591, "b": 11.263, "c": 4.814}, "sites": [["Na", "2a", 0.25, 0.25, 0.1385], ["V", "4e", 0.25, 0.5989, 0.3915], ["O", "2b", 0.25, 0.75, 0.519], ["O", "4e", 0.25, 0.0721, 0.4863], ["O", "4e", 0.25, 0.6162, 0.0596]], "relaxed_in": "r²SCAN+U (U = 1 eV on V)", "starting_structure": "a measured one from the Crystallography Open Database"}, "values": {"filled_shells": {"V 3d": {"electrons_per_atom": 3.0, "centre_eV": -4.48, "lower_mark_eV": -6.2, "upper_mark_eV": -0.6}, "O 2p": {"electrons_per_atom": 4.8, "centre_eV": -4.18, "lower_mark_eV": -6.1, "upper_mark_eV": -2.6}}, "shares_within_0.3_eV_of_the_valence_band_top_percent": {"V 3d": 85, "O 2p": 14, "the rest": 1}, "shares_within_0.3_eV_of_the_conduction_band_bottom_percent": {"V 3d": 69, "O 2p": 28, "the rest": 3}, "shares_of_the_highest_filled_state_percent": {"V 3d": 79, "O 2p": 19, "the rest": 2}, "shares_of_the_lowest_empty_state_percent": {"V 3d": 71, "O 2p": 26, "the rest": 3}}, "ground_state": {"method": "r²SCAN+U", "program": "our DFT code", "energy_above_hull_meV_per_atom": 0, "magnetic_order": "antiferromagnetic"}, "run_times": {"this_property": ["Our DFT code, r²SCAN+U single point with density of states (32 atoms, 75 k-points, 500-point k-mesh for the density of states, spin-polarised): 2.5 min on 16 vCPUs (AMD EPYC)."]}}